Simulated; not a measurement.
{"formula": "Ta3N5", "space_group": "Cmcm", "property": "point defect", "of": {"defect": "O on N's site", "site": ["N", "8f", 0, 0.047, 0.1188]}, "method": {"name": "DD-RSH-CAM supercell at one k-point, with the atoms relaxed from where r²SCAN left them after a search in PBEsol, and corrected for its size, with r²SCAN's changes of energy in a larger supercell of 160 atoms", "program": "VASP 6.6.1, with our DFT code for the band gap and the permittivities, and pydefect 0.10.1 for the correction", "known_error": "Seventeen donors' levels were 0.19 eV from measured ones on average, but the six deeper than 0.1 eV were 0.4 off and the worst 1.7; those tests had no larger supercell and no relaxation in the hybrid."}, "notes": ["A DX centre isn't ruled out, since the search has missed that deep state of charge −1 in other such donors. Only the nearest neighbours are listed, so longer bonds may be left out. An element's sites are numbered in the order in which the structure lists them.", "A shallow level's depth isn't the hybrid's own, since the model takes its mass and permittivity from the study in r²SCAN.", "The remaining notes are on the crystal's structure and ground state.", "The gap in r²SCAN is typically 20 to 30% too narrow, by our tests."], "caution": "Some of these results are doubtful; see the notes after them.", "structure": {"cell": {"a": 3.873, "b": 10.26, "c": 10.296}, "sites": [["Ta", "4c", 0, 0.1968, 0.25], ["Ta", "8f", 0, 0.1334, 0.56], ["N", "4c", 0, 0.7631, 0.25], ["N", "8f", 0, 0.047, 0.1188], ["N", "8f", 0, 0.3079, 0.0741]], "relaxed_in": "r²SCAN", "starting_structure": "a measured one from the Crystallography Open Database"}, "values": {"host_band_gap_eV": 2.35, "stable_charges": [1, 0], "transition_levels": [{"charges": "+1/0", "above_valence_band_eV": 2.35, "below_conduction_band_eV": 0.0, "kind": "shallow donor"}]}, "ground_state": {"method": "r²SCAN", "program": "our DFT code", "energy_above_hull_meV_per_atom": 0, "magnetic_order": "none"}, "notes_on_the_results": {"notes": ["Charges from +1 to −1 were calculated, in a supercell of 80 atoms whose images lie 10.3 Å apart. There, at one mean-value k-point, away from Γ, VASP relaxed 28 defect structures with PBEsol, and then, with r²SCAN, the best at each charge that the defect held. A relaxation stops, often at its first step in the second functional, once it is predicted to gain under 4 meV more in the first or 8 meV in the second, and that gain is counted. One that runs out of steps may have up to 50 meV left. The size correction (after Kumagai and Oba) uses a static permittivity of 33 to 56 by axis. Each of three sites of N had its own search through the charges. The numbers here are for the site N2, on which the defect costs least in r²SCAN, to within 0.05 eV, at a charge of +1.", "VASP then relaxed the perfect cell and two of the defect's structures in DD-RSH-CAM, on the same lattice. The perfect cell's atoms moved by up to 0.01 Å, which gained 0.04 eV, and the defect's structures were given the same moves beforehand. The valence-band top is the perfect cell's highest level, moved by r²SCAN's step from its k-point to the true top. The gap of 2.35 eV is DD-RSH-CAM's by our DFT code on r²SCAN's structure, plus the 0.01 eV by which relaxing widened it at the cell's k-point. These values leave out spin–orbit coupling, which hardly changes the ground state's gap. DD-RSH-CAM's share of exact exchange falls from 100% at short range to 11% at long range, which is the inverse of the crystal's electronic permittivity, and is half way between at 0.3 Å. Where a band edge is made of d levels whose shell isn't full, DD-RSH-CAM's gap can be far too wide: by 1 to 3 eV in the monoxides from MnO to NiO (Liu et al., 2020, J. Phys.: Condens. Matter 32, 015502). In our tests it is 0.7 eV too wide in TiO₂, whose shell is empty, and in LiCoO₂, whose cobalt has no moment, it is 6.5 eV where HSE06 gives 4.2.", "With r²SCAN, VASP also relaxed the states that are stable or nearly so in a larger supercell, of 160 atoms whose images lie 12.9 Å apart, and corrected them likewise. That changed their energies by −0.01 eV at +1. DD-RSH-CAM wasn't run in that cell, and its energies at those charges are given the same changes.", "As the Fermi level rises through the gap, the defect's charge goes from +1 to 0. (+1/0) is shallow: no deeper state of its electron was found, and a hydrogen-like model with a calculated band mass of 0.46 free-electron masses binds it by under 0.01 eV. No negative state was found to be stable in the gap.", "Counting from the valence-band top, the study from r²SCAN's energies, in HSE06's gap of 2.2 eV, has (+1/0) shallow, under 0.01 eV from the conduction-band bottom by a hydrogen-like model.", "At a charge of +1, it has 3 Ta at 1.99 to 2.12 Å, where N had 3 Ta at 1.94 to 2.05 Å.", "In DD-RSH-CAM some of the charge is in a band at a charge of 0, so that state is left out.", "The defect's own relaxation in DD-RSH-CAM gained 0.01 eV at +1.", "The levels on the other sites are only for information, and are from r²SCAN's energies in the first supercell, counted from HSE06's valence-band top. On N3 it costs 0.09 eV more in mid-gap, and has (+1/0) shallow, under 0.01 eV from the conduction-band bottom by a hydrogen-like model. On N1 it costs 0.25 eV more in mid-gap, and has (+1/0) shallow, under 0.01 eV from the conduction-band bottom by a hydrogen-like model.", "These further numbers aren't settled. A state at a charge of 0 isn't counted, since some of the charge is in a band. If it is counted, then by DD-RSH-CAM's own states, at +1 and 0, (+1/0) lies 0.17 eV inside the conduction band. The energy of so spread an electron depends on the cell. At its one k-point, the perfect crystal's lowest empty level lies 0.45 eV above the conduction-band bottom, and the electron gains up to 0.19 eV by exchange with itself."]}, "run_times": {"this_property": ["Our DFT code, r²SCAN DFPT permittivity and Born charges with their ground state (16 atoms, 80 k-points, further k-points of its own for the field's response): 34 s on 16 vCPUs (Intel Xeon).", "Our DFT code, RPA@r²SCAN dielectric matrix at one q-point with its ground state (16 atoms, 3 k-points, 853 empty bands, 150 eV screening cutoff): 14 s on 16 vCPUs (AMD EPYC).", "Our DFT code, DD-RSH-CAM single point (16 atoms, 81 k-points): 90 s on 16 vCPUs (Intel Xeon).", "Our DFT code, DD-RSH-CAM's screened stand-in single point with band energies (16 atoms, 81 k-points, bands at 10 k-points): 2.2 min on 16 vCPUs (AMD EPYC).", "Our DFT code, r²SCAN single point (16 atoms, 48 k-points): 7 s on 4 vCPUs (AMD EPYC).", "Our DFT code, HSE06 single point with band energies (16 atoms, 81 k-points, bands at 10 k-points): 2.4 min on 16 vCPUs (AMD EPYC).", "Our DFT code, r²SCAN single point with band energies (16 atoms, 96 k-points, bands at 4 k-points): 10 s on 4 vCPUs (AMD EPYC).", "Our DFT code, r²SCAN DFPT Γ-point phonons, permittivity and Born charges with their ground state (16 atoms, 80 k-points, further k-points of its own for the field's response): 58 s on 16 vCPUs (Intel Xeon).", "pydefect, finite-size charge corrections, 31 runs: 2 to 3 s each on 4 vCPUs (AMD EPYC), summing to 70 s.", "Its runs, timed or not, include those on the perfect crystal, and the semilocal search for the defect's structures."]}}